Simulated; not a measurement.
{"formula": "Ge5Se6", "space_group": "C2/m", "property": "optical response and colour of a metal", "method": {"name": "r²SCAN", "program": "dft", "known_error": "In our tests on 21 metals, its reflectance near 633 nm missed the measured one by 4 percentage points in the median, but by 19 to 28 in copper, TiN and AuAl₂, and in an earlier test by 38 in VN."}, "notes": ["The spectrum is that of independent particles, without local fields or spin–orbit coupling. The free electrons' damping isn't calculated, but taken as 0.1 eV. The transitions between bands are smeared by 0.1 eV, and their lifetimes, which would smooth peaks and dips, are left out.", "A reflectance is a flat surface's at normal incidence, and the colour is that of its mirror reflection in daylight. They and ε are means over polarisations. The film is free-standing and has that mean ε, and the sunlight is AM1.5G. The sphere is far smaller than the wavelength, and a value for a range is a mean over photon energy. The dip is the lowest clear local minimum from 390 to 750 nm, and its place is only rough.", "The lowest plasmon is taken as the first energy at which ε₁ rises through zero with an ε₂ under 2, or under 5 if that zero is sharp. The strongest peak of energy loss can lie far higher. Over 8 eV ε₁ often grazes zero, so the plasmon can be many eV wide, and another zero could have counted. Its energy hasn't been tested against measurement."], "structure": {"cell": {"a": 6.703, "b": 11.729, "c": 6.752, "beta": 109.16}, "sites": [["Ge", "2a", 0, 0, 0], ["Ge", "4g", 0, 0.3206, 0], ["Ge", "4h", 0, 0.1548, 0.5], ["Se", "4i", 0.2404, 0, 0.7431], ["Se", "8j", 0.2434, 0.1685, 0.2447]], "relaxed_in": "r²SCAN", "starting_structure": "a calculated one from the Alexandria database"}, "values": {"unscreened_plasma_energy_of_free_electrons_eV": 2.92, "least_unscreened_plasma_energy_over_polarisations_eV": 2.73, "polarisation_of_plasmon_and_onset": "in the direction in which the crystal conducts best", "lowest_plasmon_eV": 18.3, "interband_onset_eV": null, "reflectance_percent": {"450 nm": 55, "550 nm": 56, "633 nm": 55, "650 nm": 55}, "permittivity_at_633_nm": {"ε1": 17, "ε2": 30}, "dip_in_reflectance": {"wavelength_nm": 420, "reflectance_percent": 54}, "interband_ε2": {"0.5 eV": 58, "0.75 eV": 22, "1 eV": 9.9, "1.25 eV": 5.2, "1.5 eV": 7.3, "2 eV": 30, "3 eV": 21, "5 eV": 6.0}, "colour_CIELAB": {"L*": 80, "a*": -2, "b*": 1, "C*": 2}, "sunlight_absorbed_by_an_opaque_piece_percent": 48, "daylight_through_a_10_nm_film_percent": 15, "width_of_hyperbolic_range_eV": 0.0, "absorption_of_a_small_sphere_in_water_um2_per_um3": {"400 to 700 nm": 9.3, "700 to 1350 nm": 4.8}, "mean_interband_ε2_from_800_to_2500_nm": 16}, "ground_state": {"method": "r²SCAN", "program": "dft", "energy_above_hull_meV_per_atom": 113, "magnetic_order": "none"}, "notes_on_the_results": {"notes": ["The free electrons' plasma energy is 2.92 eV (3.1 at 3° from c, 2.9 nearly perpendicular to the bc plane and 2.7 along b). The plasmon is given for light polarised in the direction in which the crystal conducts best. That polarisation's ε₁ first rises through zero at 1.08 eV, but with an ε₂ of 9.1 that is too damped to count as a plasmon. The lowest zero that is sharp, or has little loss, is the plasmon at 18.30 eV.", "Up to 8 eV, the mean ε₂ of the transitions between bands has a local peak of 30 at 2.0 eV. For light polarised in the direction in which the crystal conducts best, the ε₂ of the transitions between bands is already over 1 at 0.3 eV, the lowest energy that is looked at, so no onset is given. A clear window, in which it stays under 1 just above the plasmon, is looked for only where the plasmon lies under 5 eV.", "At 633 nm, by axis, ε is 11 + 42i at 30° from c, 19 + 28i along b and 19 + 20i at 49° from a. Depending on the polarisation, the reflectance runs from 50 to 62%, a contrast of 12 points.", "Between 0.5 and 5 eV, a small sphere of it in water absorbs with its most prominent peak at 1.07 eV, where its cross-section for each volume is 13 μm² per μm³ and ε is −1.4 + 5.5i for the polarisation that absorbs most. By 5 eV that cross-section has risen further, to 79. The sphere's plasmon needs ε₁ near −3.5 and a small ε₂.", "From 2.12 eV to 3.21 eV, ε₁ is negative for one polarisation and positive for another, and that is the widest of several such stretches. But to count as hyperbolic it has to be larger in size than ε₂ in both, and no such range is 0.05 eV wide. Within that stretch it comes nearest at 2.56 eV, where ε is −5.1 + 21i at 33° from a and 8.3 + 31i at 52° from c."]}, "run_times": {"this_property": ["r²SCAN single point with independent-particle optics (11 atoms, 294 k-points, 71 empty bands): 48 min on 16 vCPUs (AMD EPYC)."]}}